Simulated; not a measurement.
{"formula": "La2CoRhO6", "space_group": "C2/m", "property": "orbital make-up of the electronic states", "method": {"name": "r²SCAN+U (U = 2.3 eV on Co), with Löwdin's projections of the states", "program": "our DFT code", "known_error": "In our tests on eleven compounds of Cr to Ni, VASP's U, which acts on other orbitals than our DFT code's, gave the d states 1 to 9 points more of the valence edge, in one made the lowest empty state another band's, and moved the d states' centre up by up to 0.4 eV and the anion's p down by up to 0.6 in the five where those were compared, while another choice of orbitals often changes a share by 10 to 60% of itself."}, "notes": ["Our DFT code projects the states on free atoms' orbitals, made orthogonal by Löwdin's method, and our own script averages over energy, so counts and shares are approximate.", "A shell's centre is the mean energy of the middle 80% of its filled states, over all its element's atoms, and its marks are the means around their 10% and 90% points. Its count includes its share of the bonds, so a formally empty shell has one too.", "What a shell has below the lowest energy that is counted, as in the 2s bands of N, O and F, is left out, so its count can be short.", "Energies are from the Fermi level, and states are counted down to −12 eV. A shell may have gaps between its marks, so its centre is a mean and needn't be a level. Weight in a distant band can pull a mark far out, and the centre too.", "The U lowers the filled states of the shell that it acts on and raises the empty ones, so these figures depend on its size.", "Densities of states are of both spins, and are converged to about 5%, except beside narrow peaks and in dips. Those at the Fermi level are averaged over about 0.1 eV, so beside a steep edge they take in its tail.", "The rest of the states lies in shells that aren't named, such as most elements' outer s, or in no orbital, as between the atoms. Most metals' empty p shells aren't projected on, so their neighbours' counts and shares take in part of that weight.", "The d shell of La is wide enough to take in part of the neighbours' states, so its weight in the filled states and at the Fermi level can be too high.", "The f shell of La is empty in the free atom, so its count is mixed in from other states, and its weight in the filled states and at the Fermi level depends much on the projection.", "The remaining notes are on the crystal's structure and ground state.", "r²SCAN+U can choose the wrong magnetic order, or give one to a crystal that really has none.", "With a U, an order of the d orbitals can distort a crystal far more than it really does."], "caution": "The crystal's structure or ground state is in some doubt; see the notes after the results.", "values": {"filled_shells": {"La 5d": {"electrons_per_atom": 1.1, "centre_eV": -3.79, "lower_mark_eV": -5.8, "upper_mark_eV": -1.3}, "La 4f": {"electrons_per_atom": 0.2, "centre_eV": -2.8, "lower_mark_eV": -5.1, "upper_mark_eV": -0.8}, "Co 3d": {"electrons_per_atom": 7.1, "centre_eV": -3.34, "lower_mark_eV": -6.0, "upper_mark_eV": -0.7}, "Rh 4d": {"electrons_per_atom": 7.0, "centre_eV": -3.32, "lower_mark_eV": -6.2, "upper_mark_eV": -0.3}, "O 2p": {"electrons_per_atom": 4.9, "centre_eV": -3.41, "lower_mark_eV": -5.9, "upper_mark_eV": -1.2}}, "states_at_the_fermi_level_per_eV_per_atom": 0.074, "mean_states_per_eV_per_atom_in_ranges_from_the_fermi_level": {"−1.5 to 0 eV": 0.56, "−0.3 to 0 eV": 0.45, "0 to 0.3 eV": 0.18, "0 to 1.5 eV": 0.067}, "shares_at_the_fermi_level_percent": {"Rh 4d": 48, "O 2p": 36, "Co 3d": 10, "La 5d": 3, "La 4f": 1, "the rest": 2}, "states_at_the_fermi_level_per_eV_per_atom_of_its_element": {"La 5d": 0.012, "La 4f": 0.004, "Co 3d": 0.073, "Rh 4d": 0.36, "O 2p": 0.044}}, "structure": {"cell": {"a": 9.662, "b": 5.517, "c": 5.629, "beta": 124.7}, "sites": [["La", "4i", 0.2484, 0, 0.7396], ["Co", "2a", 0, 0, 0], ["Rh", "2d", 0, 0.5, 0.5], ["O", "4i", 0.2513, 0, 0.1607], ["O", "8j", 0.0515, 0.2513, 0.308]], "relaxed_in": "r²SCAN+U (U = 2.3 eV on Co)", "starting_structure": "a calculated one from the Alexandria database"}, "ground_state": {"method": "r²SCAN+U", "program": "our DFT code", "energy_above_hull_meV_per_atom": 10, "magnetic_order": "ferromagnetic", "kind_of_order_is_decided_in_this_method": false}, "notes_on_the_results": {"notes": ["Within 1.5 eV of the Fermi level the density of states, per eV and atom and averaged over about 0.1 eV, is highest (0.89) at −0.35 eV. It stays above half of that from −1.18 to −0.12 eV. Within 1.5 eV of the Fermi level it is lowest (0.000) at +1.25 eV.", "The remaining notes are on the crystal's structure and ground state.", "The crystal's relaxation began in space group R-3 with 10 atoms in the primitive cell, and didn't keep that symmetry.", "The crystal lies 10 meV per atom above another structure of this formula, one built by analogy with a form of Nd₂NiCoO₆, in space group P2_1/c.", "The magnetic order is undecided, since the lowest states are too close to rank with confidence.", "The electrons with a U may settle in several states, and this is the lowest that a search found in this cell.", "The crystal comes out as a metal with its U, which suits insulators: a U favours moments, and an order of charges or orbitals that would open a gap can be missed.", "The ground state leaves out spin–orbit coupling, which is strong on Rh, and can change or remove the moments, and with them the order and any gap."]}, "run_times": {"this_property": ["Our DFT code, r²SCAN+U single point with density of states (40 atoms, 140 k-points, 648-point k-mesh for the density of states, spin-polarised): 25 min on 16 vCPUs (Intel Xeon)."]}}